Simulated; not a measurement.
{"film": "Co", "face": "Co(0001)", "precursor": "CoCp(CO)2", "co_reactants": ["chd"], "abbreviations": {"chd": "1,3-cyclohexadiene, C6H8", "CpH": "cyclopentadiene, C5H6", "Cp": "cyclopentadienyl, C5H5", "C6H6": "benzene, C6H6"}, "about": "A calculated cycle of thermal atomic layer deposition (ALD), in growth on one face of the film itself, so it says nothing of nucleation on another material. Its values are calculated, and use a measurement only where they say so. The precursor and the process may never have been tried, and volatility wasn't calculated. * marks an adsorbed species, (g) a gas and (s) a solid. Formulas show which atoms are joined, and no multiple bonds.", "caveat": "In rev-vdW-DF2's tests of this slab with Cl, CO and an adatom, a finer k-mesh than the energies' moved an energy of adsorption by up to 0.02 eV (1.2%), a wider cell (where the site was the same) by 0.01 eV (0.7%), and more held layers by 0.02 eV (0.9%), where the percentages are of those energies' mean size. r²SCAN+rVV10 makes the clean slab a stronger magnet than rev-vdW-DF2 does (1.80 μB an atom against 1.67), and can stand apart on it: counted from CH₄ and H₂, it puts a C atom 0.67 eV higher, against at most 0.13 on the pure metals without spin.", "series": ["Thermal ALD on Co(0001) with chd, in which the metal's precursor changes", "Thermal ALD on Co(0001) from CoCp(CO)2, in which the co-reactant changes", "Thermal ALD from CoCp(CO)2 and chd, in which the film or its face changes"], "conditions": "CoCp(CO)2 at 10 Pa for 2 s, then chd at 100 Pa for 10 s, each followed by 5 s in vacuum.", "method": {"slab": "The slab was cut from the crystal at rev-vdW-DF2's lattice (a = 2.478, c = 4.003 Å), and is 6.0 Å thick, with its lowest 50% of atoms held. It's a magnet in rev-vdW-DF2, with up to 1.7 μB on an atom, and the learned potentials that proposed its structures take no spin.", "dft": "Plane-wave PAW DFT in our DFT code. Each adsorbed fragment and each step was calculated alone on a slab about 11 to 14 Å wide. Learned potentials proposed poses and paths, and rev-vdW-DF2 gave the structures and the adsorbates' harmonic vibrations. r²SCAN+rVV10, optB88-vdW and RPBE are single points on those. optB88-vdW is close kin to rev-vdW-DF2, so their agreement shows little. RPBE has no dispersion, and can leave a molecule unbound on those structures, which acts as a false barrier to its landing, so its kinetics means little for bulky precursors.", "network": "The steps were listed by rule: the loss of each ligand, the scissions of small fragments, chosen transfers of H and of ligands, and the ways to volatile products. A step outside that list may be faster. A metal complex or silane that any of our cycles doses is taken only in the pose in which it lands, even where a step makes it on the face. Some have a form that is lower by 0.2 to about 2 eV, so such a step can be far too slow. A larger ligand breaks down only by the one or two routes that a rough search with the learned potential PET-MAD found easiest, and takes H in one order. That choice matters: for one Ru precursor, adding other cycles' carbon fragments cut the growth 7 to 600 times, and the precursor's own deposition thousands of times.", "rates": "Harmonic transition-state theory, on the adsorbates' own modes less a saddle's lowest, with those under 50 cm⁻¹ raised to that, and ideal gases with their full entropy. There's no tunnelling, and equivalent paths count once. Diffusion and a molecule's landing in its adsorbed state are assumed to have no barrier. An atom joins or leaves a solid, with no barrier, as a bare adatom. On a flat face a lone one usually lies well above the solid, so the last ligand may leave more easily at a real step or island. A metal atom can also do so with one of the face's O, as at a kink, and in a further run with one halogen. Either can give etching, which may or may not be real. Where DFT's layers of a compound film's own elements, or of Al or Zn, gather into islands, atoms also pass straight between those and the solids, which can speed etching as well as growth, though a step's values are a lone adatom's. Other atoms first have to leave theirs.", "simulation": "Our own mean-field rate equations, with 15 sites a nm² and nothing fitted to measurements, ran from the clean face for up to 100 cycles. Residues can go on building up for thousands, so even a growth that isn't marked as still changing may later fall, or stop. By-products never return, one with a metal, Si or B but no C or H leaves no faster than its vapour pressure in that functional allows (where it isn't also a reactant, and the calculated solids and 100 Pa of O2 can make it up; RPBE's is often many powers of ten above the others', and can give false etching), and the face keeps its structure. In a cycle, residues stay on top and block the face, and a solid that their chemical potentials favour is only noted. The precursor was also run by itself, on the steps that all its cycles on this face share, and once more with its metal's carbides, nitrides, oxides and phosphides free to grow and one atomic layer of the film within reach. Any carbon of its own can also become graphite, with no barrier, in a third such run, and in no other. In those three its own O, and its N except on a nitride, are crowded as its other fragments are. No other solid has a surface of its own, so the model can miss the growth of an oxide that ends a real window. The cycles ended sooner only where they repeated exactly, or were very slow to integrate. Any others are marked as still changing if their deposit varied by over 5% plus 0.005 atoms a nm² in the last 30, unless they swing. A swing's mean can depend on the time steps. Bare foreign adatoms that are under 1e-20 a site name no solid, unless the face also holds islands of them, or bare carbon chains.", "crowding": "A fragment's binding weakens as in DFT's layers of it, or of one with the same two or more atoms other than H, and steeply beyond the densest, which a small cell can make too sharp for a large ligand. Any other, and NH3, is raised by the layer's spreading pressure times its van der Waals footprint, and if it's volatile by at most its binding. Any attraction in DFT's layers is left out, unless single atoms gather into islands. A gas with a calculated vapour pressure counts as volatile above 1e-4 Pa, a sharp switch that can itself start or stop the growth. Only this cycle's own layers lend their curves, so another cycle on this face may crowd the same fragment differently. A molecule that may lie on top of the layer takes almost no room, so one that evaporates slowly can pile up past a layer. A metal complex's saddle is raised as its reactants are, and any other by the mean of its two sides. There are no hydrogen bonds between unlike species, so NH3 and H2O are hindered too much. In 5678 of our rev-vdW-DF2 calculations of a fragment or a saddle in a layer of another, made after this rule was chosen, the mean rise was 0.52 eV, and 0.80 eV by this rule, whose mean error was 0.50 eV (77% of the rises' mean size). 40% of those layers were of O, CO, Cl or F, and 75% on pure metals. A full layer can jam, since a step's products need their whole size in it, which can give a false lack of growth. Growth can be very sensitive to those sizes: making one residue 7% smaller cut one cycle's a hundredfold, and giving fragments that differ only in H their own sizes, in place of one, moved some onsets by over 200 K, in several functionals alike. The model also assumes that H crowds only H, that bare metal atoms crowd only each other, that a co-reactant's own O, N, halogen, Si, B, Al or Zn species crowd only each other (but for O beside a halide or oxide precursor), and that all the rest crowd each other. In DFT's layers those groups do crowd each other. The assumption stands in for a real layer's defects and for reactions on top of it, so the groups' amounts can add up to more than a real face holds. One further run has a single group. Where a layer was calculated in two cells, and its lone fragment binds more strongly in the wider one than in the narrower, that gain is left out, as is any smaller repulsion."}, "checks_against_measurements": ["This model missed our pass mark against published processes (70% of each outcome right, and temperatures within 50 K, better than guessing their median and 75% in order). So did an earlier version, whose cases guided its changes. It ran at its own doses, on flat faces, and is fitted to no case, but wasn't built blind to any. Growth counted, self-limited or not, at any temperature that the paper tried, unless one foreign solid stayed favoured. The figures are rev-vdW-DF2's. Its new cases are too few for a pass. Of 6 processes that grew the metal, it grew it in 3, but all of those are just old cases with one more dose. In 6 that grew an oxide or a nitride, it grew no metal, but nothing else either. For 7 precursors, its temperatures of decomposition were a mean 219 K from the published ones (42% of the absolute temperature; +162 K with its sign), or 120 K (23%; +40 K) if their carbon can become graphite, against 85 K for guessing their median. Many of the published ones are only upper bounds, and one is disputed. On the old cases, which are no test of the changes, it grew the metal in 19 of the 24 that did (RPBE in 4, and rev-vdW-DF2 in 2 if every adsorbate crowds every other), and wrongly in 3 of the 11 that didn't. It was off by 78 K (16%; +58 K) in 18 lowest reported temperatures of growth, against 47 K for guessing, and by 267 K (50%; +255 K) in 8 of decomposition, or 126 K (24%; +37 K) with graphite, against 86 K. Temperatures outside 50 to 650 °C count as those ends, and without graphite 9 of the 15 precursors didn't decompose below 650 °C. Most of the processes that grew the metal burn the ligands of Ru, Rh or Ir, and none confirms the model's growth from a chloride, or of a silicide or an aluminide.", "The model also missed our pass mark on published processes for Co, Cu, Ni, Pt, W and four nitrides, with no silicide or aluminide among them. They were listed beforehand, but the model was then changed after runs on closely related cycles, and a few weren't calculated. In rev-vdW-DF2 it grew the metal in 13 of 15 that did (7 if every adsorbate crowds every other, and 4 in RPBE), though two of those were only a Cu precursor's own decomposition. The count stayed at 13 until more of nitrogen's steps were added, which made it 14, but that came after these results had been seen, so the gain is no test. It grew the metal in just 2 of 12 more that had been set aside as poorer tests. It grew a conducting nitride in 2 of 10 that did, and only from 450 °C. Of 28 that gave an oxide, another nitride or nothing, it wrongly grew the conductor in 11 (4 with that crowding), and nothing in 14. With O₂ or O₃ as the only co-reactant, all 12 processes of Co, Cu, Ni and W really gave oxides, but it gave the metal in 7. It was off by a mean 122 K (23% of the absolute temperature; +89 K with its sign) in 11 lowest reported temperatures of growth, most of all on the nitrides, against 79 K for guessing their median. In 11 temperatures of decomposition, many only bounds and none on Cu or Ni, it was off by 264 K (51%; +264 K), or 135 K (26%; +84 K) with graphite, against 66 K. Those figures count as 650 °C the 2 that didn't grow below that, and the 7 that didn't decompose (1 with graphite).", "Against the tabulated enthalpies of 26 whole reactions of 12 precursors (halides, carbonyls and RuO₄), for each molecule of precursor, the mean absolute error was 1.57 eV (47% of the mean size) in rev-vdW-DF2, 1.59 (47%) in r²SCAN+rVV10, 1.94 (57%) in optB88-vdW and 1.76 (52%) in RPBE. Every one was too far uphill in every method, so the methods' spread doesn't show this error. VASP repeated three of them in all but RPBE, and was a further 0.05 to 0.36 eV uphill (2% to 13% of the error). In rev-vdW-DF2, 93 differences between them of over 0.3 eV (5.1 on average) were 15% off, and 95% had the right sign. So rev-vdW-DF2 missed our pass mark (0.5 eV and 15%). For 3 that burn two precursors' ligands, the mean absolute error was 5.53 eV (8.9% of the mean size) in rev-vdW-DF2, 4.46 (7.1%) in r²SCAN+rVV10, 5.67 (9.1%) in optB88-vdW and 4.88 (7.8%) in RPBE. So rev-vdW-DF2 missed our pass mark (the same).", "Against 15 barriers of small molecules on Ru, Rh, Ir and NiAl, derived from measurements (three are those of functionals that match molecular beams, one of them RPBE), the mean absolute error was 0.41 eV (46% of the mean size) in rev-vdW-DF2, 0.50 (55%) in r²SCAN+rVV10, 0.35 (39%) in optB88-vdW and 0.16 (18%) in RPBE. On average rev-vdW-DF2 put the 7 from the gas 0.56 eV (77%) too low, the 5 splittings on the surface 0.29 eV (31%) too low and the 3 recombinations 0.28 eV (22%) too high. In rev-vdW-DF2, 29 differences between them of over 0.2 eV (0.87 on average) were 58% off, and 86% had the right sign. So rev-vdW-DF2 missed our pass mark (0.2 eV and 25%, with differences under 50% off and 85% right in sign). RPBE met it. Trends between faces are barely tested. No measured case had a halogen, a precursor or a large ligand, or was on Mo or a silicide.", "Against 9 binding energies of H, O and small molecules on Ru, Rh and Ir, derived from measurements, the mean absolute error was 0.33 eV (29% of the mean size) in rev-vdW-DF2, 0.49 (43%) in r²SCAN+rVV10, 0.33 (29%) in optB88-vdW and 0.29 (25%) in RPBE. In rev-vdW-DF2, all of them were too strong. RPBE's error is mostly that of NH₃ and two alkanes, which it binds too weakly or not at all. In rev-vdW-DF2, 7 differences between them of over 0.2 eV (0.61 on average) were 25% off, and 100% had the right sign. So rev-vdW-DF2 missed our pass mark (0.2 eV and 25%, with differences under 50% off and 85% right in sign). Trends between faces are barely tested. No measured case had a halogen, a precursor or a large ligand, or was on Mo or a compound."], "this_network": {"fragments": 87, "steps": {"with a saddle": 114, "with no saddle on their lowest proposed path": 2, "with an estimated top": 4}, "layers": 12}, "how_steps_are_given": "Each functional's list is the reaction energy and the barrier (electronic, in eV), and log10 of the rate constant per second at 200, 300 and 400 °C. All are for the bare face, and count from reactants that lie apart, so crowding changes them. A rate is the constant times each reactant's coverage, and a landing's is for one site at its dose's pressure. The bonds and the prefactor are rev-vdW-DF2's, and the prefactor goes with the electronic barrier at 300 °C. The lists of fastest steps rank only scissions, chosen transfers and desorption, and not additions or most other reverse steps, which may be faster.", "cycle": {"simulation": "rev-vdW-DF2's at 275 °C", "outcome": "self-limited growth, with solid C favoured", "its mean cycle's balance for each Co atom, to two figures, without traces but with side reactions, which an endless supply of gas can make huge": "CoCp(CO)2(g) + 1.8e+07 chd(g) → Co(s) + 0.52 cyclo[CH2CH2CH2CH2CHCH](g) + 1.8e+07 C6H6(g) + 11 C2H4(g) + 2 CO(g) + 1.8e+07 H2(g) + 0.084 CH4(g)", "route": "One closed route along that cycle's net flows, for one unit of Co. Others run beside it, so its net reaction needn't be the balance.", "net": {"reaction": "CoCp(CO)2(g) + 9/2 chd(g) → Co(s) + 9/2 C6H6(g) + 5/2 C2H4(g) + 2 CO(g) + 2 H2(g)", "electronic energy, and free energy at 200, 300 and 400 °C with each gas at 1 bar, in eV": {"rev-vdW-DF2": [0.79, -3.38, -4.11, -4.85], "r²SCAN+rVV10": [0.88, -3.29, -4.02, -4.76], "optB88-vdW": [0.47, -3.69, -4.43, -5.16], "RPBE": [-0.13, -4.3, -5.03, -5.77]}, "agreement": "The functionals agree on the sign at 300 °C, where they differ by up to 1.01 eV, or 23% of its mean size.", "by_other_methods": {"about": "Enthalpy at 298 K, partly from measurement. The gases and the solid's free atoms are in each method, in Gaussians, with rev-vdW-DF2's vibrations. The atoms condense by their elements' measured enthalpies of sublimation (CRC Handbook, 2000), and a compound forms from its elements in rev-vdW-DF2. It has no spin–orbit coupling, whose lowering of a heavy atom would put deposition further downhill. No rate or simulation uses it. Against the tabulated enthalpies of 12 reductions of gaseous halides and oxides by H₂, the mean absolute error was 0.46 eV (20% of the mean size) in ωB97M-V, 0.55 (23%) in ωB97M(2) and 0.35 (15%) in CCSD(T). So ωB97M-V missed our pass mark (0.5 eV and 15%). On the 26 reactions by which the slabs' methods were checked, the mean absolute error was 0.72 eV (21% of the mean size) in ωB97M-V, 0.85 (25%) in ωB97M(2) and 0.32 (9.4%) in CCSD(T). On the 3 that burn ligands, the mean absolute error was 1.68 eV (2.7% of the mean size) in ωB97M-V, 1.68 (2.7%) in ωB97M(2) and 0.32 (2.1%) in CCSD(T) (on the 1 that gave a value). No scored case had Rh or Ir. The double hybrid ωB97M(2) can break down on Ni and Co complexes: it gives 4.0 eV for Ni(CO)4 → Ni + 4 CO, over twice CCSD(T)'s 1.9. No scored case had Co.", "enthalpy_at_25_°C_eV": {"ωB97M-V": -1.26, "ωB97M(2)": 1.8}}}, "doses": [{"dose": "CoCp(CO)2", "sum": "CoCp(CO)2(g) → Co(s) + CCHCC* + 2 CO(g) + 2 H2(g) + C*", "steps": [{"step": "CoCp(CO)2(g) → CoCp(CO)2*", "rev-vdW-DF2": [-2.57, 0.0, 3.8, 3.7, 3.7], "r²SCAN+rVV10": [-2.7, 0.0, 3.8, 3.7, 3.7], "optB88-vdW": [-2.45, 0.0, 3.8, 3.7, 3.7], "RPBE": [-0.46, 0.0, 2.6, 1.9, 1.4]}, {"step": "CoCp(CO)2* → CoCp(CO)* + CO*", "rev-vdW-DF2": [-0.28, 0.16, 11.4, 11.7, 11.9], "r²SCAN+rVV10": [-0.15, 0.21, 10.9, 11.3, 11.5], "optB88-vdW": [-0.33, 0.13, 11.7, 12.0, 12.1], "RPBE": [-0.56, 0.12, 11.9, 12.1, 12.2], "bonds_at_the_saddle": "Co–C 2.24 Å", "log10_prefactor": 13.1}, {"step": "CoCp(CO)* → Co(Cp)* + CO*", "rev-vdW-DF2": [0.2, 0.35, 9.2, 9.9, 10.4], "r²SCAN+rVV10": [0.2, 0.41, 8.5, 9.3, 9.9], "optB88-vdW": [0.16, 0.29, 9.8, 10.4, 10.8], "RPBE": [0.03, 0.27, 10.1, 10.6, 11.0], "bonds_at_the_saddle": "Co–C 2.51 Å", "log10_prefactor": 13.0}, {"step": "Co(Cp)* → Co* + (Cp)*", "rev-vdW-DF2": [0.11, 0.52, 7.3, 8.1, 8.6], "r²SCAN+rVV10": [0.1, 0.55, 7.0, 7.9, 8.5], "optB88-vdW": [0.24, 0.66, 5.8, 6.9, 7.6], "RPBE": [0.72, -0.3, 1.8, 3.3], "bonds_at_the_saddle": "Co–C 2.63 Å", "log10_prefactor": 12.6}, {"step": "(Cp)* → CHCHCHCHCH*", "rev-vdW-DF2": [0.26, 0.79, 4.8, 6.2, 7.1], "r²SCAN+rVV10": [0.16, 0.94, 3.3, 4.9, 6.0], "optB88-vdW": [0.36, 0.86, 4.1, 5.6, 6.6], "RPBE": [0.47, 0.93, 3.3, 4.9, 6.1], "bonds_at_the_saddle": "C–C 2.02 Å", "log10_prefactor": 13.1}, {"step": "CHCHCHCHCH* → CHCHCHCHC* + H*", "rev-vdW-DF2": [-0.18, 0.32, 10.5, 11.0, 11.4], "r²SCAN+rVV10": [0.11, 0.69, 6.6, 7.8, 8.6], "optB88-vdW": [-0.21, 0.32, 10.5, 11.0, 11.4], "RPBE": [-0.18, 0.37, 10.0, 10.6, 11.0], "bonds_at_the_saddle": "C–H 1.63 Å", "log10_prefactor": 13.9}, {"step": "CHCHCHCHC* → CHCHCCHC* + H*", "rev-vdW-DF2": [0.07, 0.57, 8.5, 9.3, 9.9], "r²SCAN+rVV10": [0.12, 0.66, 7.5, 8.5, 9.2], "optB88-vdW": [0.15, 0.66, 7.5, 8.5, 9.2], "RPBE": [0.22, 0.74, 6.7, 7.8, 8.6], "bonds_at_the_saddle": "C–H 1.63 Å", "log10_prefactor": 14.3}, {"step": "CHCHCCHC* → CHCCHC* + CH*", "rev-vdW-DF2": [0.11, 1.13, 1.8, 3.9, 5.3], "r²SCAN+rVV10": [0.35, 1.35, -0.5, 1.9, 3.6], "optB88-vdW": [0.16, 1.21, 1.0, 3.2, 4.7], "RPBE": [0.17, 1.21, 0.9, 3.1, 4.7], "bonds_at_the_saddle": "C–C 1.97 Å", "log10_prefactor": 13.8}, {"step": "CHCCHC* → CCHCC* + H*", "rev-vdW-DF2": [0.37, 1.17, 2.4, 4.4, 5.8], "r²SCAN+rVV10": [0.25, 1.31, 0.9, 3.1, 4.7], "optB88-vdW": [0.38, 1.19, 2.2, 4.2, 5.6], "RPBE": [0.41, 1.26, 1.5, 3.6, 5.1], "bonds_at_the_saddle": "C–H 1.69 Å", "log10_prefactor": 14.7}, {"step": "CO* → CO(g)", "times": "2", "rev-vdW-DF2": [1.79, 1.79, -2.8, 0.4, 2.6], "r²SCAN+rVV10": [1.69, 1.69, -1.8, 1.2, 3.3], "optB88-vdW": [1.71, 1.71, -2.0, 1.0, 3.2], "RPBE": [1.22, 1.22, 3.2, 5.3, 6.8], "log10_prefactor": 16.1}, {"step": "CH* → C* + H*", "rev-vdW-DF2": [0.28, 1.03, 3.3, 5.1, 6.3], "r²SCAN+rVV10": [0.4, 1.22, 1.3, 3.4, 4.9], "optB88-vdW": [0.33, 1.09, 2.7, 4.5, 5.9], "RPBE": [0.44, 1.2, 1.6, 3.6, 5.1], "bonds_at_the_saddle": "C–H 1.66 Å", "log10_prefactor": 14.2}, {"step": "2 H* → H2*, with no saddle by assumption", "times": "2", "note": "Many starts of H2* fell apart as they relaxed on the learned potential PET-MAD, so the simulation lets it split and rejoin with no saddle, beside any path that has one. DFT didn't test that.", "reaction_energy_eV": {"rev-vdW-DF2": 0.81, "r²SCAN+rVV10": 0.94, "optB88-vdW": 0.78, "RPBE": 0.78}}, {"step": "H2* → H2(g)", "times": "2", "rev-vdW-DF2": [0.29, 0.29, 11.6, 12.0, 12.3], "r²SCAN+rVV10": [0.34, 0.34, 11.0, 11.6, 11.9], "optB88-vdW": [0.22, 0.22, 12.4, 12.7, 12.9], "RPBE": [0.02, 0.02, 13.0, 13.1, 13.1], "log10_prefactor": 14.6}, {"step": "Co* → Co(s)", "reaction_energy_eV": {"rev-vdW-DF2": -1.03, "r²SCAN+rVV10": -0.95, "optB88-vdW": -0.98, "RPBE": -0.94}}]}, {"dose": "chd", "sum": "9/2 chd(g) + CCHCC* + C* → 9/2 C6H6(g) + 5/2 C2H4(g)", "steps": [{"step": "chd(g) → chd*", "times": "9/2", "rev-vdW-DF2": [-1.77, 0.0, 5.0, 4.9, 4.9], "r²SCAN+rVV10": [-1.9, 0.0, 5.0, 4.9, 4.9], "optB88-vdW": [-1.6, 0.0, 5.0, 4.9, 4.9], "RPBE": [0.02, 0.02, -0.1, 0.0, 0.1]}, {"step": "chd* → cyclo[CH2CHCHCHCHCH]* + H*", "times": "9/2", "rev-vdW-DF2": [-0.52, 0.12, 12.6, 12.7, 12.7], "r²SCAN+rVV10": [-0.55, 0.08, 13.0, 13.0, 13.0], "optB88-vdW": [-0.48, 0.2, 11.8, 12.0, 12.2], "RPBE": [-0.37, 0.25, 11.3, 11.6, 11.8], "bonds_at_the_saddle": "C–H 1.39 Å", "log10_prefactor": 13.8}, {"step": "cyclo[CH2CHCHCHCHCH]* → C6H6* + H*", "times": "9/2", "rev-vdW-DF2": [-0.63, 0.39, 10.5, 11.0, 11.4], "r²SCAN+rVV10": [-0.58, 0.49, 9.4, 10.1, 10.6], "optB88-vdW": [-0.56, 0.5, 9.3, 10.0, 10.5], "RPBE": [-0.47, 0.55, 8.7, 9.6, 10.1], "bonds_at_the_saddle": "C–H 1.39 Å", "log10_prefactor": 14.4}, {"step": "C6H6* → C6H6(g)", "times": "9/2", "rev-vdW-DF2": [1.63, 1.63, -1.2, 1.8, 3.9], "r²SCAN+rVV10": [1.61, 1.61, -1.0, 1.9, 4.0], "optB88-vdW": [1.41, 1.41, 1.1, 3.7, 5.5], "RPBE": [-0.24, 0.0, 13.0, 13.1, 13.1], "log10_prefactor": 16.1}, {"step": "CCHCC* + H* → CHCCHC*", "rev-vdW-DF2": [-0.37, 0.8, 5.2, 6.7, 7.7], "r²SCAN+rVV10": [-0.25, 1.06, 2.4, 4.4, 5.8], "optB88-vdW": [-0.38, 0.81, 5.1, 6.6, 7.7], "RPBE": [-0.41, 0.84, 4.7, 6.3, 7.4], "bonds_at_the_saddle": "C–H 1.69 Å", "log10_prefactor": 13.7}, {"step": "C* + H* → CH*", "times": "2", "rev-vdW-DF2": [-0.28, 0.75, 5.6, 7.0, 8.0], "r²SCAN+rVV10": [-0.4, 0.82, 4.9, 6.4, 7.5], "optB88-vdW": [-0.33, 0.76, 5.5, 7.0, 8.0], "RPBE": [-0.44, 0.75, 5.6, 7.0, 8.0], "bonds_at_the_saddle": "C–H 1.66 Å", "log10_prefactor": 13.7}, {"step": "CHCCHC* + CH* → CHCHCCHC*", "rev-vdW-DF2": [-0.11, 1.02, 2.0, 4.0, 5.3], "r²SCAN+rVV10": [-0.35, 1.0, 2.2, 4.1, 5.4], "optB88-vdW": [-0.16, 1.05, 1.7, 3.7, 5.1], "RPBE": [-0.17, 1.05, 1.7, 3.7, 5.1], "bonds_at_the_saddle": "C–C 1.97 Å", "log10_prefactor": 12.9}, {"step": "2 CH* → C2H2*", "times": "1/2", "rev-vdW-DF2": [-0.46, 0.75, 5.1, 6.5, 7.5], "r²SCAN+rVV10": [-1.15, 0.46, 8.2, 9.0, 9.7], "optB88-vdW": [-0.42, 0.79, 4.6, 6.1, 7.2], "RPBE": [-0.56, 0.72, 5.3, 6.7, 7.7], "bonds_at_the_saddle": "C–C 1.89 Å", "log10_prefactor": 13.0}, {"step": "CHCHCCHC* + H* → CHCHCHCHC*", "rev-vdW-DF2": [-0.07, 0.49, 8.0, 8.9, 9.6], "r²SCAN+rVV10": [-0.12, 0.54, 7.5, 8.5, 9.2], "optB88-vdW": [-0.15, 0.52, 7.7, 8.7, 9.4], "RPBE": [-0.22, 0.51, 7.8, 8.7, 9.4], "bonds_at_the_saddle": "C–H 1.63 Å", "log10_prefactor": 13.3}, {"step": "CHCHCHCHC* → CCHCHCHC* + H*", "rev-vdW-DF2": [-0.33, 0.26, 11.5, 11.9, 12.1], "r²SCAN+rVV10": [-0.3, 0.42, 9.8, 10.4, 10.9], "optB88-vdW": [-0.4, 0.25, 11.6, 11.9, 12.2], "RPBE": [-0.6, 0.25, 11.6, 11.9, 12.1], "bonds_at_the_saddle": "C–H 1.60 Å", "log10_prefactor": 14.1}, {"step": "CCHCHCHC* → CCHCCHC* + H*", "rev-vdW-DF2": [0.49, 0.98, 3.8, 5.4, 6.5], "r²SCAN+rVV10": [0.73, 1.3, 0.4, 2.6, 4.1], "optB88-vdW": [0.69, 1.2, 1.5, 3.5, 4.8], "RPBE": [1.01, 1.53, -2.0, 0.6, 2.4], "bonds_at_the_saddle": "C–H 1.63 Å", "log10_prefactor": 14.0}, {"step": "CCHCCHC* → CCHC* + CHC*", "rev-vdW-DF2": [0.32, 1.21, 1.0, 3.2, 4.7], "r²SCAN+rVV10": [0.24, 1.17, 1.5, 3.6, 5.1], "optB88-vdW": [0.35, 1.25, 0.6, 2.9, 4.5], "RPBE": [0.33, 1.27, 0.4, 2.7, 4.3], "bonds_at_the_saddle": "C–C 2.08 Å", "log10_prefactor": 13.8}, {"step": "CCHC* → CHC* + C*", "rev-vdW-DF2": [0.11, 1.08, 2.3, 4.3, 5.6], "r²SCAN+rVV10": [0.18, 1.13, 1.8, 3.8, 5.3], "optB88-vdW": [0.13, 1.1, 2.1, 4.1, 5.5], "RPBE": [0.26, 1.2, 1.0, 3.2, 4.7], "bonds_at_the_saddle": "C–C 2.02 Å", "log10_prefactor": 13.7}, {"step": "C2H2* + H* → CH2CH*", "times": "1/2", "rev-vdW-DF2": [0.77, 0.94, 2.6, 4.4, 5.7], "r²SCAN+rVV10": [0.94, 0.98, 2.2, 4.1, 5.4], "optB88-vdW": [0.68, 0.93, 2.7, 4.5, 5.8], "RPBE": [0.64, 0.89, 3.1, 4.8, 6.0], "bonds_at_the_saddle": "C–H 1.22 Å", "log10_prefactor": 12.7}, {"step": "CHC* + H* → CH2C*", "times": "2", "rev-vdW-DF2": [0.21, 0.86, 4.0, 5.7, 6.8], "r²SCAN+rVV10": [0.42, 0.95, 3.1, 4.8, 6.1], "optB88-vdW": [0.1, 0.89, 3.8, 5.5, 6.6], "RPBE": [0.03, 0.87, 3.9, 5.6, 6.7], "bonds_at_the_saddle": "C–H 1.37 Å", "log10_prefactor": 13.2}, {"step": "CH2C* + H* → CH2CH*", "times": "2", "rev-vdW-DF2": [0.31, 0.54, 7.5, 8.5, 9.2], "r²SCAN+rVV10": [0.21, 0.62, 6.6, 7.8, 8.6], "optB88-vdW": [0.3, 0.56, 7.3, 8.3, 9.1], "RPBE": [0.27, 0.56, 7.3, 8.4, 9.1], "bonds_at_the_saddle": "C–H 1.60 Å", "log10_prefactor": 13.3}, {"step": "CH2CH* + H* → C2H4*", "times": "5/2", "rev-vdW-DF2": [-0.03, 0.49, 7.9, 8.9, 9.5], "r²SCAN+rVV10": [-0.16, 0.5, 7.9, 8.8, 9.5], "optB88-vdW": [-0.08, 0.53, 7.5, 8.5, 9.2], "RPBE": [-0.15, 0.53, 7.4, 8.5, 9.2], "bonds_at_the_saddle": "C–H 1.67 Å", "log10_prefactor": 13.2}, {"step": "C2H4* → C2H4(g)", "times": "5/2", "rev-vdW-DF2": [1.15, 1.15, 4.5, 6.6, 8.0], "r²SCAN+rVV10": [1.33, 1.33, 2.7, 5.1, 6.7], "optB88-vdW": [1.04, 1.04, 5.7, 7.6, 8.9], "RPBE": [0.28, 0.28, 13.0, 13.1, 13.1], "log10_prefactor": 16.7}]}]}, "competing_reactions": {"fastest_steps_of_each_reactant_and_ligand": {"CoCp(CO)2*": [{"step": "CoCp(CO)2* → CoCp(CO)* + CO*", "values": "as above"}, {"step": "CoCp(CO)2* → Co(cyclo[CCHCHCHCH])(CO)2* + H*", "rev-vdW-DF2": [-0.09, 0.84, 5.9, 7.3, 8.2], "r²SCAN+rVV10": [-0.01, 0.93, 5.1, 6.5, 7.6], "optB88-vdW": [0.01, 0.95, 4.8, 6.3, 7.4], "RPBE": [0.47, 1.12, 3.0, 4.9, 6.1], "bonds_at_the_saddle": "C–H 1.59 Å", "log10_prefactor": 14.7}, {"step": "CoCp(CO)2* → Co(CO)2* + (Cp)*", "note": "Its top isn't a converged saddle, but is held where a learned potential's was.", "rev-vdW-DF2": [-0.07, 1.1, 3.2, 4.6], "r²SCAN+rVV10": [0.06, 1.29, 0.4, 2.6, 4.2], "optB88-vdW": [-0.01, 1.28, 0.5, 2.7, 4.3], "RPBE": [0.21, 1.73, -4.3, -1.2, 0.9], "log10_prefactor": 13.9}, {"step": "CoCp(CO)2* → CoCp(CO)2(g)", "rev-vdW-DF2": [2.57, 2.57, -8.3, -3.6, -0.3], "r²SCAN+rVV10": [2.7, 2.7, -9.7, -4.7, -1.3], "optB88-vdW": [2.45, 2.45, -7.0, -2.5, 0.6], "RPBE": [0.46, 0.46, 13.0, 13.1, 13.1], "log10_prefactor": 19.0}], "chd*": [{"step": "chd* → cyclo[CH2CHCHCHCHCH]* + H*", "values": "as above"}, {"step": "chd* → cyclo[CCHCH2CH2CHCH]* + H*", "rev-vdW-DF2": [0.2, 0.65, 7.7, 8.7, 9.4], "r²SCAN+rVV10": [0.28, 0.76, 6.4, 7.7, 8.5], "optB88-vdW": [0.22, 0.69, 7.2, 8.3, 9.1], "RPBE": [0.22, 0.68, 7.3, 8.4, 9.1], "bonds_at_the_saddle": "C–H 1.70 Å", "log10_prefactor": 14.4}, {"step": "chd* → chd(g)", "rev-vdW-DF2": [1.77, 1.77, -1.0, 2.3, 4.5], "r²SCAN+rVV10": [1.9, 1.9, -2.4, 1.1, 3.6], "optB88-vdW": [1.6, 1.6, 0.7, 3.7, 5.8], "RPBE": [-0.02, 0.0, 13.0, 13.1, 13.1], "log10_prefactor": 17.8}], "(Cp)*": [{"step": "(Cp)* → CHCHCHCHCH*", "values": "as above"}, {"step": "(Cp)* → cyclo[CCHCHCHCH]* + H*", "rev-vdW-DF2": [0.62, 1.12, 3.0, 4.9, 6.2], "r²SCAN+rVV10": [0.69, 1.36, 0.4, 2.7, 4.4], "optB88-vdW": [0.66, 1.16, 2.5, 4.5, 5.8], "RPBE": [0.69, 1.21, 2.0, 4.0, 5.5], "bonds_at_the_saddle": "C–H 1.81 Å", "log10_prefactor": 14.7}], "CO*": [{"step": "CO* → CO(g)", "values": "as above"}, {"step": "CO* → C* + O*", "rev-vdW-DF2": [0.54, 2.28, -11.9, -7.7, -4.8], "r²SCAN+rVV10": [0.79, 2.39, -13.0, -8.7, -5.6], "optB88-vdW": [0.55, 2.31, -12.1, -7.9, -5.0], "RPBE": [0.97, 2.62, -15.5, -10.7, -7.3], "bonds_at_the_saddle": "C–O 1.80 Å", "log10_prefactor": 12.4}]}, "the_precursor_alone": {"about": "One dose and purge of the precursor on the clean face at 400 °C, in rev-vdW-DF2's simulation.", "gases_given_off_less_taken_up_per_nm2": {"CO(g)": 6.7, "H2(g)": 6.7, "CoCp(CO)2(g)": -3.4, "C2H2(g)": 0.14, "CpH(g)": 0.016}, "left_on_each_nm2": {"C*": 4.0, "CCHCC*": 3.1}, "one_of_its_routes": "CoCp(CO)2(g) → Co(s) + CCHCC* + 2 CO(g) + 2 H2(g) + C*", "steps": [{"step": "CoCp(CO)2(g) → CoCp(CO)2*", "values": "as above"}, {"step": "CoCp(CO)2* → CoCp(CO)* + CO*", "values": "as above"}, {"step": "CoCp(CO)* → Co(Cp)* + CO*", "values": "as above"}, {"step": "Co(Cp)* → Co* + (Cp)*", "values": "as above"}, {"step": "(Cp)* → CHCHCHCHCH*", "values": "as above"}, {"step": "CHCHCHCHCH* → CHCHCHCHC* + H*", "values": "as above"}, {"step": "CHCHCHCHC* → CHCHCCHC* + H*", "values": "as above"}, {"step": "CHCHCCHC* → CHCCHC* + CH*", "values": "as above"}, {"step": "CHCCHC* → CCHCC* + H*", "values": "as above"}, {"step": "CO* → CO(g)", "times": "2", "values": "as above"}, {"step": "CH* → C* + H*", "values": "as above"}, {"step": "2 H* → H2*, with no saddle by assumption", "times": "2", "values": "as above"}, {"step": "H2* → H2(g)", "times": "2", "values": "as above"}, {"step": "Co* → Co(s)", "values": "as above"}]}, "by_thermodynamics": {"about": "Each reactant's most favourable overall reaction by itself or with the film, whatever its rate, among the calculated solids and this network's gases, by rev-vdW-DF2's free energy at 300 °C.", "CoCp(CO)2": {"reaction": "CoCp(CO)2(g) → Co(s) + 19/4 C(s) + CO2(g) + 5/4 CH4(g)", "electronic energy, and free energy at 200, 300 and 400 °C with each gas at 1 bar, in eV": {"rev-vdW-DF2": [-3.09, -3.58, -3.67, -3.76], "r²SCAN+rVV10": [-3.39, -3.88, -3.97, -4.06], "optB88-vdW": [-3.12, -3.61, -3.7, -3.79], "RPBE": [-2.35, -2.84, -2.94, -3.02]}, "agreement": "The functionals agree on the sign at 300 °C, where they differ by up to 1.03 eV, or 29% of its mean size."}, "chd": {"reaction": "chd(g) → 4 C(s) + 2 CH4(g)", "electronic energy, and free energy at 200, 300 and 400 °C with each gas at 1 bar, in eV": {"rev-vdW-DF2": [-2.61, -3.19, -3.29, -3.38], "r²SCAN+rVV10": [-2.76, -3.33, -3.44, -3.53], "optB88-vdW": [-2.65, -3.22, -3.32, -3.42], "RPBE": [-2.14, -2.71, -2.81, -2.91]}, "agreement": "The functionals agree on the sign at 300 °C, where they differ by up to 0.63 eV, or 20% of its mean size."}}, "decomposition_in_the_gas": {"method": "Single points in Gaussian bases in our DFT code, on PBE0-D3(BJ) structures, for the single steps that a search with the learned potential OrbMol-v2 found likeliest. Saddles have transition-state theory's rates, and bonds that break without one a ceiling, from rejoining at every collision. The rates are for 10 Pa of the vapour in 100 Pa of N2, and are forward ones alone, so less is lost where the products rejoin. Surfaces, chains and routes of several steps aren't counted, and can be far faster. Against 5 measured rates of silanes' and aluminium alkyls' eliminations at high pressure, the rates were off by a mean factor of 18.1 in ωB97M-V, 19.8 in PBE0-D3(BJ) and 86.0 in r²SCAN-D4. As free-energy barriers, in ωB97M-V, 8 differences between them of over 0.2 eV (0.68 on average) were 29% off, and 100% had the right sign. So ωB97M-V missed our pass mark (tenfold, with differences under 50% off and 85% right in sign). No transition metal's rate was checked, nor the slowing at low pressure. These rates aren't in the simulation.", "CoCp(CO)2": {"fastest_at_400_°C": "CoCp(CO)2 → CoCp(CO) + CO", "doubts": ["Some of these results are doubtful; see the notes after them."], "log10 of a ceiling on the calculated channels' forward rate per second at 200, 300 and 400 °C": {"ωB97M-V": [4.1, 5.4, 6.0], "PBE0-D3(BJ)": [2.8, 4.5, 5.5], "r²SCAN-D4": [-2.6, 1.0, 3.4], "ωB97M(2)": [-14.5, -8.8, -4.8], "CCSD(T)": [-1.1, 2.2, 4.2]}, "notes_on_the_results": {"doubts": ["The fastest channel, CoCp(CO)2 → CoCp(CO) + CO, needs a change of spin, so its real rate may be lower by many powers of ten.", "ωB97M-V's energy of CoCp(CO)2 → CoCp(CO) + CO is 66 kJ/mol below CCSD(T)'s 187 (both electronic), so the main value is unsure.", "The energy of CoCp(CO)2 → CoCp(CO) + CO by ωB97M(2) lies 108 kJ/mol outside the other functionals' 121 to 201 (all electronic). Either side may be wrong."]}}, "chd": {"fastest_at_400_°C": "chd → cyclo[CH2CHCHCHCHCH] + H", "doubts": ["A molecule with a ring or a multiple bond often falls apart fastest by a shift of hydrogen, a retro-ene step or its ring's opening, which the total lacks."], "log10 of a ceiling on the calculated channels' forward rate per second at 200, 300 and 400 °C": {"ωB97M-V": [-17.9, -11.9, -7.6], "PBE0-D3(BJ)": [-15.8, -10.2, -6.2], "r²SCAN-D4": [-14.8, -9.3, -5.4], "ωB97M(2)": [-18.4, -12.3, -7.9], "CCSD(T)": [-18.5, -12.3, -8.0]}}}}, "simulated_growth": {"about": "Simulated every 25 °C. Growth is the metal's atoms a nm² in the last cycle, and counts from 0.15. It's unlimited, as in chemical vapour deposition, if it's over 30 or if a dose of the precursor by itself still deposits over a quarter as much after 200 to 1,900 s of it, on the shared steps, which lack any traps or routes that this cycle's add. That deposit may then still be changing, by tenfold or more. What one reactant deposits otherwise is named at about that share, and etching is a net loss of the metal. Such rates assume an endless supply of gas. Self-limited growth needn't be saturated, since the cycle may clear the residues that stop a reactant by itself. A window is where growth is self-limited, the metal's share of the deposit is within 9 at.% of the film's, the precursor doesn't go on depositing with its residues, and no foreign solid is named. One is named only if it's favoured at the end of every dose (in unlimited growth, of the precursor's), among the elements and the incomplete set of compounds, nearly all binary, that were calculated. The face also has to hold over one atom a nm² of each of its foreign elements, even if only in whole ligands, so a solid may be favoured within a window too. Of several, the one that gains most for each of its atoms is named, though another may be more stable. All four functionals put every checked deposition from a halide, a carbonyl or RuO4 too far uphill, by about half of its enthalpy's mean size, so a lack of growth, or etching, may be false even where they agree.", "doubt": "With no Hubbard U, rev-vdW-DF2 forms CoO from its elements with a static energy of -1.58 eV, 32% less in size than r²SCAN+rVV10's -2.33, so it may miss an oxide. The precursor's carbon has no sink in the model's main runs, so any that stays shuts the face, and limits the growth by assumption. A lack of deposition by the precursor alone, or a window's upper end, is therefore no sign that it's stable. In the other limit, if its carbon can also become graphite with no barrier, which may be too easy, the precursor alone first goes on depositing at 225 °C in rev-vdW-DF2. Only bare C atoms and chains become graphite, so any other fragments can jam the face, and delay that by over 100 K. At 250 to 275 °C in rev-vdW-DF2; 275 °C in r²SCAN+rVV10 the cycles don't settle, but swing, and their mean is given. Such swings need the model's uniform layer, and may not be real. Near or below the simulated amounts of C*, DFT's layers rebuild the face or react, so their saturation is unsure, and a real face may go on reacting.", "rev-vdW-DF2": {"outcomes": {"50 to 75 °C": "no growth of Co, with solid C favoured", "100 °C": "self-limited growth, with solid C favoured", "125 to 250 °C": "no growth of Co, with solid C favoured", "275 °C": "self-limited growth, with solid C favoured", "300 to 650 °C": "no growth of Co, with solid C favoured"}, "°C": [100, 150, 200, 250, 300, 350, 400], "Co in a cycle": [0.44, 0, 0, 0.046, 0, 0, 0], "Co from the precursor alone, with no sink for its carbon": [0, 0, 0, 0, 0, 0, 0], "Co from the precursor alone, if its residues can form solids, and its carbon graphite, with no barrier": [0, 0, 0.018, 4.1, 6.5, 16, 150], "still_changing_in_the_last_cycle": "125 °C", "earlier_cycles_that_did_grow_where_the_last_doesn't,_if_ten_or_more": {"125 °C": 82}, "where_the_layer_swings_from_cycle_to_cycle_so_that_the_last_ones'_mean_is_given": "250 to 275 and 475 to 650 °C", "C left in broken ligands by its first dose": [9.5, 17, 17, 17, 16, 16, 16], "at_75_°C_where_the_cycles_give_no_growth": {"left_on_each_nm2": {"CO*": 9.2, "H*": 1.1}, "most_limiting_step": "CO* → CO(g), in the dose and purge of CoCp(CO)2. Its barrier on the bare face is 1.79 eV. Made ten times faster both ways, it raises the growth a few cycles later from 0.064 to 0.38, the most of 17 tried that pile up no residue. Over the last 20 of 200 more cycles the mean growth is 0.39 with that haste, and 0.064 without."}}, "r²SCAN+rVV10": {"outcomes": {"50 °C": "no growth of Co", "75 to 650 °C": "self-limited growth, with solid C favoured"}, "°C": [100, 150, 200, 250, 300, 350, 400], "Co in a cycle": [5.9, 6.5, 4.3, 3.7, 4.4, 2.9, 2.1], "Co from the precursor alone, with no sink for its carbon": [0, 0, 0, 0, 0, 0, 0], "Co from the precursor alone, if its residues can form solids, and its carbon graphite, with no barrier": [0, 0, 0, 0.029, 6.4, 10, 55], "where_the_layer_swings_from_cycle_to_cycle_so_that_the_last_ones'_mean_is_given": "275 °C", "C left in broken ligands by its first dose": [11, 18, 18, 18, 17, 17, 17], "at_50_°C_where_the_cycles_give_no_growth": {"left_on_each_nm2": {"CO*": 9.0, "H*": 7.4, "C6H6*": 0.12}, "most_limiting_step": "CO* → CO(g), in the dose and purge of CoCp(CO)2. Its barrier on the bare face is 1.69 eV. Made ten times faster both ways, it raises the growth a few cycles later from 0.14 to 0.62, the most of 14 tried that pile up no residue. Over the last 20 of 200 more cycles the mean growth is 0.62 with that haste, and 0.14 without."}}, "optB88-vdW": {"outcomes": {"50 to 275 °C": "no growth of Co, with solid C favoured", "300 to 325 °C": "self-limited growth, with solid C favoured", "350 to 650 °C": "no growth of Co, with solid C favoured"}, "°C": [100, 150, 200, 250, 300, 350, 400], "Co in a cycle": [0, 0, 0, 0, 0.28, 0, 0], "Co from the precursor alone, with no sink for its carbon": [0, 0, 0, 0, 0, 0, 0], "Co from the precursor alone, if its residues can form solids, and its carbon graphite, with no barrier": [0, 0, 0, 0.14, 4.4, 17, 150], "C left in broken ligands by its first dose": [10, 17, 17, 17, 17, 16, 16], "at_275_°C_where_the_cycles_give_no_growth": {"left_on_each_nm2": {"CCHCC*": 3.7, "C*": 2.1}, "most_limiting_step": "chd* → cyclo[CH2CHCHCHCHCH]* + H*, in the dose and purge of chd. Its barrier on the bare face is 0.20 eV. Made ten times faster both ways, it raises the growth a few cycles later from 6.4e-05 to 0.0065, the most of 3 tried that pile up no residue. Over the last 20 of 200 more cycles the mean growth is 0.32 with that haste, and 2.4e-09 without."}}, "RPBE": {"outcomes": {"50 to 525 °C": "no growth of Co, with solid C favoured", "550 to 650 °C": "self-limited growth, with solid C favoured"}, "°C": [100, 150, 200, 250, 300, 350, 400], "Co in a cycle": [0.0097, 0.011, 0.0099, 0, 0, 0, 0.026], "Co from the precursor alone, with no sink for its carbon": [0, 0.023, 0.014, 0.015, 0, 0, 0], "Co from the precursor alone, if its residues can form solids, and its carbon graphite, with no barrier": [0, 0.023, 0.014, 0.079, 0.82, 3.6, 32], "still_changing_in_the_last_cycle": "375 °C", "C left in broken ligands by its first dose": [0.02, 1.2, 10, 8.2, 7.4, 8.8, 9.8], "at_400_°C_where_the_cycles_give_no_growth": {"left_on_each_nm2": {"CCHCC*": 3.2, "C*": 2.6, "C2*": 0.22}}}, "rev-vdW-DF2, if every adsorbate crowds every other": {"50 to 75 °C": "no growth of Co, with solid C favoured", "100 °C": "self-limited growth, with solid C favoured", "125 to 650 °C": "no growth of Co, with solid C favoured"}}, "one_simulated_cycle": {"about": "The mean of the last 44 of the 100 cycles, which swing, of rev-vdW-DF2's simulation at 275 °C, on each nm². Only the largest amounts are given.", "doses": [{"dose": "CoCp(CO)2", "gases_given_off_less_taken_up": {"CO(g)": 0.37, "H2(g)": 0.29, "CoCp(CO)2(g)": -0.19}, "left_after_its_purge": {"C*": 7.0, "CCHCC*": 2.0}}, {"dose": "chd", "gases_given_off_less_taken_up": {"chd(g)": -3400000, "C6H6(g)": 3400000, "H2(g)": 3400000, "C2H4(g)": 2.0, "cyclo[CH2CH2CH2CH2CHCH](g)": 0.097, "CH4(g)": 0.016}, "left_after_its_purge": {"C*": 7.0, "CCHCC*": 1.9}}]}, "simulated_window_up_to_400_°C": {"rev-vdW-DF2": "none", "r²SCAN+rVV10": "none", "optB88-vdW": "none", "RPBE": "none", "agreement": "No functional has one.", "rev-vdW-DF2, if every adsorbate crowds every other": "none", "self-limited growth, without the window's other conditions": {"rev-vdW-DF2": "100 and 275 °C", "r²SCAN+rVV10": "75 to 400 °C", "optB88-vdW": "300 to 325 °C", "RPBE": "none"}}}